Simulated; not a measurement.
{"formula": "Mn2CrS6", "space_group": "C2/m", "property": "one free layer's structure and bands, and the energy to peel it off the crystal", "method": {"name": "r²SCAN+rVV10", "program": "dft", "known_error": "Layers with moments or a Hubbard U are all but untested against measurement, and in our tests of r²SCAN+rVV10 on others its exfoliation energies lay within the wide scatter of measurements for three crystals and 35% under the one measurement for a fourth, and of gapless layers only graphene has been compared, whose work function it put 0.3 eV too low."}, "notes": ["The layer's values leave out spin–orbit coupling.", "The free layer keeps the order of spins that it has within the crystal, and no other was tried.", "r²SCAN can give a metal moments that the real one lacks, so the layer's may be false, and so may the bands that it has with them.", "The shortest contact between the crystal's layers is S–S.", "The layer was relaxed with about 14 Å of vacuum between its images, keeping its symmetry, and wasn't tested for distortions or unstable vibrations. Its cell is converged to about 0.3% by its stress, with any steps made between relaxations in fixed cells.", "The space group and the ground state are the bulk crystal's, as are the sizes of the errors in the later notes, though their warnings about the method hold for the layer too.", "The remaining notes are on the crystal's structure and ground state.", "Without a U, r²SCAN+rVV10 can turn an insulating sulfide or selenide with moments into a metal, as r²SCAN did GaV₄S₈ in our tests, though most such metals had no gap in HSE06 either.", "r²SCAN+rVV10 can give a metal moments that are too large, or that the real one lacks, and can choose the wrong order."], "caution": "Some of these results are doubtful; see the notes after them.", "structure": {"free_layer": {"layer_group_in_its_standard_setting": "c2/m11", "cell": {"a": 3.309, "b": 8.782, "gamma": 100.86}, "columns": ["element", "x", "y", "height_Å", "moment_within_its_sphere_μB"], "atoms": [["Mn", 0.3337, 0.6673, -0.007, 2.98], ["Mn", 0.6663, 0.3327, 0.007, 2.98], ["Cr", 0.0, 0.0, 0.0, 2.53], ["S", 0.8874, 0.7747, -1.361, -0.12], ["S", 0.558, 0.1159, -1.36, -0.16], ["S", 0.2213, 0.4425, -1.333, -0.14], ["S", 0.7787, 0.5575, 1.333, -0.14], ["S", 0.442, 0.8841, 1.36, -0.16], ["S", 0.1126, 0.2253, 1.361, -0.12]], "relaxed_in": "r²SCAN+rVV10"}, "bulk_crystal": {"cell": {"a": 14.836, "b": 3.344, "c": 6.859, "beta": 104.89}, "sites": [["Mn", "4i", 0.3339, 0, 0.6666], ["Cr", "2a", 0, 0, 0], ["S", "4i", 0.1653, 0, 0.096], ["S", "4i", 0.1698, 0, 0.5728], ["S", "4i", 0.4956, 0, 0.7538]], "relaxed_in": "r²SCAN+rVV10", "starting_structure": "a calculated one from the Alexandria database"}}, "values": {"exfoliation_energy_meV_per_Å2": 20.5, "exfoliation_energy_meV_per_atom": 66, "exfoliation_energy_from_a_better_stacking_meV_per_Å2": 23.1, "layer_band_gap_eV": 0.0, "layer_states_at_fermi_level_per_eV_per_atom": 0.26, "layer_work_function_eV": 6.34, "layer_magnetic_order": "ferromagnetic", "layer_net_moment_μB_per_formula_unit": 8.15, "layer_thickness_between_outermost_nuclei_Å": 2.72, "layer_strain_when_freed_percent": {"least": -1.1, "greatest": -1.0}, "layer_spacing_in_the_crystal_Å": 5.64, "shortest_contact_between_layers_Å": 3.52}, "ground_state": {"method": "r²SCAN+rVV10", "program": "dft", "energy_above_hull_meV_per_atom": 48, "magnetic_order": "ferromagnetic"}, "notes_on_the_results": {"notes": ["By an estimate from runs of rigid layers, the crystal would gain 2.6 meV/Å² by sliding its layers to another stacking."]}, "run_times": {"this_property": ["r²SCAN+rVV10 single point, 10 runs (9 atoms, spin-polarised): from 20 s (119 k-points, cell with vacuum) to 74 s (1,428 k-points) on 16 vCPUs (AMD EPYC), summing to 8.7 min.", "r²SCAN+rVV10 relaxation in a fixed cell, 4 runs (9 atoms, 119 k-points, spin-polarised, cell with vacuum, 4 steps): 27 to 31 s each on 16 vCPUs (AMD EPYC), summing to 1.9 min.", "r²SCAN+rVV10 single point with band energies, 2 runs (9 atoms, 119 k-points, spin-polarised, cell with vacuum): 32 s (bands at 33 k-points) and 33 s (bands at 157 k-points) on 16 vCPUs (AMD EPYC).", "Together these used 3.1 vCPU-hours."]}}